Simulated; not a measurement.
{"formula": "SrCu2O2", "space_group": "I4_1/amd", "property": "vacancy", "of": {"defect": "Cu vacancy", "charge": 0}, "method": {"name": "r²SCAN supercell, relaxed in a fixed cell", "program": "dft", "known_error": "In 25 pure metals the vacancy's energy was 0.3 eV from the measured one on average and up to 1.1 eV off, and five vacancies other than O's in compounds with a gap were 0.2 to 1.1 eV too low; no alloy or metallic compound was checked, and of magnetic compounds only two oxides, whose O vacancies were 0.3 and 0.9 eV too high."}, "notes": ["It is in a supercell of 80 atoms that repeats every 10.9 Å.", "This functional tends to spread holes that may really be localised, with a distortion and a deep level, and no starting structure was made to localise one.", "Only the neutral defect was calculated, though in a crystal with a gap a charged one may cost less.", "The remaining notes are on the crystal's structure and ground state.", "r²SCAN binds monovalent Cu in oxides too weakly against divalent Cu and the metal, by about 0.1 eV for each Cu atom in our test against measurement. So it makes Cu₂O unstable against CuO and Cu, though the real one is stable.", "r²SCAN puts Cu's and Ag's filled d levels too high, so such a compound's gap is typically 0.8 to 1.5 eV too narrow, and can close."], "caution": "Some of these results are doubtful; see the notes after them.", "structure": {"origin_choice": 2, "cell": {"a": 5.459, "c": 9.795}, "sites": [["Sr", "4a", 0, 0.75, 0.125], ["Cu", "8d", 0, 0, 0.5], ["O", "8e", 0, 0.25, 0.1251]], "relaxed_in": "r²SCAN", "starting_structure": "a calculated one from the Materials Project"}, "values": {"formation_energy_with_its_atom_put_in_its_element_eV": 0.96, "the_same_with_no_atom_moved_eV": 1.4, "element_as": "fcc Cu (space group Fm-3m)", "change_of_net_moment_muB": null}, "ground_state": {"method": "r²SCAN", "program": "dft", "energy_above_hull_meV_per_atom": 29, "magnetic_order": "none"}, "notes_on_the_results": {"notes": ["Relaxing moves the nearest atoms: 2 O by 0.25 Å outwards on average.", "It has no moment in this cell, where both spins share an odd number of electrons equally, though a lone vacancy would have at least one unpaired. The crystal's gap in r²SCAN is 2.12 eV, and the vacancy leaves 1.0 holes in the valence band or near it. Electrons or holes crowd the band of so small a cell, and an estimate of that, 0.05 eV, has been taken off the energy.", "A learned potential (PET-OMat) gave DFT its first guess, and found no other low minimum by pushing the atoms around this vacancy.", "The crystal lies above a mixture that has elemental Cu, so Cu's chemical potential in it may be above the element's, which would raise the energy by as much."]}, "run_times": {"this_property": ["The learned potential PET-OMat, relaxations of a supercell with a vacancy (79 atoms, 1 defect position): 51 s on 16 vCPUs (AMD EPYC).", "r²SCAN relaxation in a fixed cell, 2 runs (9 k-points, 5 steps): 28 s (80 atoms) and 36 s (79 atoms) on 16 vCPUs (AMD EPYC).", "r²SCAN single point, 4 runs (79 atoms): from 22 s (9 k-points) to 2.0 min (9 k-points, spin-polarised) on 16 vCPUs, summing to 3.8 min.", "r²SCAN single point, 2 runs (10 atoms): 6 s (72 k-points) and 8 s (128 k-points) on 4 vCPUs (AMD EPYC).", "Together these used 92 vCPU-minutes.", "Its runs, timed or not, include those on the perfect crystal, but not any shared ones behind its element's energy."]}}